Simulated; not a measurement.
{"formula": "Mg6TiO8", "space_group": "Fm-3m", "property": "point defect", "of": {"defect": "interstitial Mg"}, "method": {"name": "HSE06 supercell at one k-point, with the atoms held where r²SCAN left them after a search in PBEsol, and corrected for its size", "program": "VASP 6.6.1, with our DFT code for the band gap and the permittivities, and pydefect 0.10.1 for the correction", "known_error": "This sort of defect wasn't checked systematically, but donors' levels deeper than 0.1 eV were 0.3 eV from measured ones on average, and anion vacancies' 0.5 eV."}, "notes": ["Charges from +2 to 0 were calculated, in a supercell of 90 atoms whose images lie 10.3 Å apart. There, at one mean-value k-point, away from Γ, VASP relaxed six defect structures with PBEsol, and then, with r²SCAN, the best at each charge that the defect held. A relaxation stops, often at its first step in the second functional, once it is predicted to gain under 4 meV more in the first or 8 meV in the second, and that gain is counted. One that runs out of steps may have up to 50 meV left. The size correction (after Kumagai and Oba) uses a static permittivity of 11.9.", "Only its likeliest places were calculated, so a lower one may have been missed. Only the nearest neighbours are listed, so longer bonds may be left out.", "In such a compound of Ti, HSE06's gap may be too wide as well as too narrow, and the levels' depths err with it.", "The remaining notes are on the crystal's structure and ground state.", "In a wide-gap oxide of Ti, V, Nb, Ta, Mo or W, the gap in r²SCAN is typically 0 to 15% below the measured edge of absorption, by our tests."], "caution": "Some of these results are doubtful; see the notes after them.", "structure": {"cell": {"a": 8.427}, "sites": [["Mg", "24d", 0, 0.25, 0.25], ["Ti", "4a", 0, 0, 0], ["O", "8c", 0.25, 0.25, 0.25], ["O", "24e", 0.2319, 0, 0]], "relaxed_in": "r²SCAN", "starting_structure": "a calculated one, made by putting other elements into a structure from the Materials Project or the Crystallography Open Database and relaxing it with the learned potential PET-OMat"}, "values": {"host_band_gap_eV": 5.47, "stable_charges": [2, 1, 0], "further_charges_may_be_stable": true, "transition_levels": [{"charges": "+2/+1", "above_valence_band_eV": 4.3, "below_conduction_band_eV": 1.17}, {"charges": "+1/0", "above_valence_band_eV": null, "below_conduction_band_eV": null}]}, "ground_state": {"method": "r²SCAN", "program": "our DFT code", "energy_above_hull_meV_per_atom": 32, "magnetic_order": "none"}, "notes_on_the_results": {"notes": ["VASP then ran HSE06 on two of the defect's structures and on the perfect cell, with the atoms held. Those are the states that were stable in r²SCAN or might become so, and the hybrid hasn't tested any other charge. The valence-band top is the perfect cell's highest level, moved by r²SCAN's step from its k-point to the true top, and the gap of 5.5 eV is HSE06's by our DFT code.", "As the Fermi level rises through the gap, the defect's charge goes from +2 to +1, then 0. (+2/+1) lies 4.30 eV above the valence-band top and 1.17 eV below the conduction-band bottom. (+1/0) isn't settled: at a charge of 0, a further electron may well be held like the one before it, but this method can't show by how much. It isn't known whether the defect can turn negative.", "Counting from the valence-band top, the study from r²SCAN's energies, in the same gap, has (+2/+1) at 3.79 eV; (+1/0) not settled. That study's energy at a charge of +1 isn't plain r²SCAN's, whose self-interaction tends to spread a carrier. The trapped electron's energy is taken from its orbital, as calculated in the same structure without that carrier.", "At a charge of +2, it has 6 O at 2.13 Å. At a charge of +1, with one unpaired electron and 93% of the atoms' spin on one Ti, it has 6 O at 2.05 to 2.14 Å.", "With self-interaction taken out, the study in r²SCAN traps an electron 1.68 eV from the conduction-band bottom, at a charge of +1. Methods can differ by half an eV or more on such a carrier, even on one structure."]}, "run_times": {"this_property": ["Our DFT code, r²SCAN single point (15 atoms, 4×4×4 k-mesh): 7 s on 4 vCPUs (AMD EPYC).", "Our DFT code, HSE06 single point with band energies (15 atoms, 4×4×4 k-mesh, bands at 1 k-point): 16 s on 16 vCPUs (AMD EPYC).", "Our DFT code, r²SCAN single point with band energies (15 atoms, 5×5×5 k-mesh, bands at 4 k-points): 6 s on 4 vCPUs (AMD EPYC).", "Our DFT code, r²SCAN DFPT Γ-point phonons, permittivity and Born charges with their ground state (15 atoms, 4×4×4 k-mesh, further k-points of its own for the field's response): 20 s on 16 vCPUs (AMD EPYC).", "pydefect, finite-size charge corrections, 12 runs: 2 to 4 s each on 4 vCPUs, summing to 29 s.", "Its runs, timed or not, include those on the perfect crystal, and the semilocal search for the defect's structures."]}}